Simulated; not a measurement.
{"formula": "RuN2", "space_group": "Pnnm", "property": "lattice thermal conductivity", "of": {"temperature_K": 600}, "method": {"name": "the phonons' Boltzmann equation with three-phonon, four-phonon and isotope scattering but none by electrons, and wave-like tunnelling between branches, on forces from r²SCAN", "program": "The DFT code, phono3py 4.13 and FourPhonon 1.3, with our own scripts for the force constants", "known_error": "In our test on six metals, against the lattice's part in published calculations that have the electrons' scattering, three came within 15% and three were about 2 to 4 times too high, and four carbides and nitrides that we checked for their high values were 4 to 9 times too high."}, "notes": ["The conductivity is a mean over directions, for the perfect lattice as it is at 0 K, whether or not that survives to this temperature.", "The force constants were fitted to the forces in 156 randomly displaced supercells, without the long-range forces of Born charges, which need a gap.", "In r²SCAN the crystal has no gap, or one of under 0.1 eV. Heat that electrons carry, which is most of a good metal's, is left out, and so is their scattering of phonons. In our test, InAs, InSb and black phosphorus, whose calculated gaps are under 0.1 eV, came within 13% of their measured conductivities. Cu, TiC and θ-TaN came within 15% of the lattice's part in published calculations that have that scattering, but W was 4 times as high. Al was about 2 to 3.5 times as high as published even without it. TiN, HfN, TaC and NbC, which were checked for their high values, were 4 to 9 times as high as published lattice parts.", "The strongest bonds set the cubic forces' share, which says little of a loosely held atom.", "The carriers' medians are weighted by the heat that each mode carries, and that of the free path needn't be the product of the other two. These medians follow whichever modes still carry the heat, so more scattering can raise them.", "Branches are counted from the lowest at each wavevector.", "The phonons' mesh has 1,683 wavevectors, and a listed mode's share of the heat is that of all its equivalent wavevectors together. The modes nearest Γ also stand for the longer waves that the mesh misses, so their shares, and those of the lowest frequencies, depend on the mesh.", "Tunnelling between branches is in the conductivity, and is left out of the shares of the heat and of the medians.", "The grains' walls are taken to scatter every phonon. The values by axis within one grain have the bulk crystal's tunnelling.", "The heat capacity and the diffusivity too are the vibrations' alone.", "The supercells' electrons are smeared by 0.2 eV, which weakens any anomaly that comes from the Fermi surface.", "Wavevectors q are in the reciprocal axes of the conventional cell."], "caution": "Some of these results are doubtful; see the notes after them.", "structure": {"cell": {"a": 4.065, "b": 4.889, "c": 2.71}, "sites": [["Ru", "2a", 0, 0, 0], ["N", "4g", 0.1218, 0.409, 0]], "relaxed_in": "r²SCAN", "starting_structure": "a calculated one from the Open Quantum Materials Database"}, "values": {"conductivity_W_per_m_K": 13, "conductivity_by_axis_W_per_m_K": {"a": 11, "b": 18, "c": 11}, "isotopically_pure_conductivity_W_per_m_K": 13, "conductivity_in_100_nm_grains_W_per_m_K": 9.7, "conductivity_by_axis_within_one_100_nm_grain_W_per_m_K": {"a": 7.9, "b": 13, "c": 8.6}, "frequency_below_which_heat_is_carried_in_100_nm_grains_cm-1": {"50%": 140, "90%": 368}, "percent_of_heat_by_the_lowest_three_branches_in_100_nm_grains": 74, "lattice_thermal_diffusivity_mm2_per_s": 3.2, "isochoric_heat_capacity_MJ_per_m3_K": 4.07, "heat_carriers": {"median_free_path_nm": 28, "median_speed_km_per_s": 4.0, "median_lifetime_ps": 6.3, "percent_of_heat_capacity_that_carries_half_the_heat": 1.4}, "frequency_below_which_heat_is_carried_cm-1": {"50%": 125, "90%": 243}, "percent_of_heat_by_frequency_cm-1": {"0 to 50": 8, "50 to 100": 27, "100 to 150": 32, "150 to 200": 17, "200 to 250": 7, "250 to 300": 1, "300 to 350": 1, "350 to 400": 1, "400 to 450": 2, "over 450": 5}, "percent_of_heat_by_branch": {"1": 27, "2": 25, "3": 28, "4": 6, "5": 3, "6": 1, "7 to 18": 9}, "modes_that_carry_the_most_heat": [{"branch": 3, "at": "q = (0, 1/9, 1/17)", "equivalent_wavevectors": 4, "frequency_cm-1": 81, "speed_km_per_s": 8.3, "lifetime_ps": 15, "percent_of_heat": 2.3}, {"branch": 3, "at": "q = (1/11, 1/9, 0)", "equivalent_wavevectors": 4, "frequency_cm-1": 87, "speed_km_per_s": 7.9, "lifetime_ps": 16, "percent_of_heat": 2.3}, {"branch": 3, "at": "q = (0, 1/9, 0)", "equivalent_wavevectors": 2, "frequency_cm-1": 73, "speed_km_per_s": 9.2, "lifetime_ps": 14, "percent_of_heat": 1.6}, {"branch": 1, "at": "q = (0, 0, 1/17)", "equivalent_wavevectors": 2, "frequency_cm-1": 30, "speed_km_per_s": 4.0, "lifetime_ps": 82, "percent_of_heat": 1.6}, {"branch": 3, "at": "q = (1/11, 0, 0)", "equivalent_wavevectors": 2, "frequency_cm-1": 66, "speed_km_per_s": 8.5, "lifetime_ps": 16, "percent_of_heat": 1.6}, {"branch": 3, "at": "q = (1/11, 2/9, 1/17)", "equivalent_wavevectors": 8, "frequency_cm-1": 146, "speed_km_per_s": 6.8, "lifetime_ps": 9.5, "percent_of_heat": 1.5}, {"branch": 3, "at": "q = (1/11, 1/9, 1/17)", "equivalent_wavevectors": 8, "frequency_cm-1": 102, "speed_km_per_s": 7.1, "lifetime_ps": 7.0, "percent_of_heat": 1.4}, {"branch": 2, "at": "q = (1/11, 1/9, 1/17)", "equivalent_wavevectors": 8, "frequency_cm-1": 75, "speed_km_per_s": 6.0, "lifetime_ps": 9.6, "percent_of_heat": 1.4}], "heat_capacity_weighted_anharmonic_linewidth_percent_of_frequency": 3.4, "cubic_forces_at_classical_thermal_displacements_percent_of_harmonic": 21, "four_phonon_percent_of_heat_carrying_phonons_scattering": 10, "tunnelling_percent_of_conductivity": 2}, "ground_state": {"method": "r²SCAN", "program": "dft", "energy_above_hull_meV_per_atom": 270, "magnetic_order": "none"}, "notes_on_the_results": {"notes": ["Its phonons live so long that scattering by electrons, which is left out, may well dominate. So the conductivity may be several times too high, and fall too fast with temperature.", "The conductivity would be 13% higher without four-phonon scattering, and 1% lower in the relaxation-time approximation.", "Our own correction for the longest sound waves, which phono3py's mesh samples poorly, gives 9% of the conductivity.", "By the fitted force constants, the lowest optical mode at Γ is 191 cm⁻¹, moving the atoms mostly along c, with 94% of its kinetic energy on Ru; and the lowest mode of the waves that double the cell, at q = (1/2, 0, 1/2), is 114 cm⁻¹, with 92% of its kinetic energy on Ru.", "A separate calculation of its harmonic spectrum, by frozen waves, found no imaginary mode at its own wavevectors."]}, "run_times": {"this_property": ["Drawing of randomly displaced supercells: 1 s on 4 vCPUs (Intel Xeon).", "r²SCAN single point, 130 runs: from 7 s (18 atoms, 108 k-points) to 25 s (30 atoms, 75 k-points) on 16 vCPUs (AMD EPYC), summing to 26 min.", "r²SCAN single point, 30 runs (18 atoms): from 16 s to 19 s (both of those: 100 k-points) on 4 vCPUs (AMD EPYC), summing to 8.9 min.", "phono3py and FourPhonon, phonon Boltzmann transport with three-phonon scattering and randomly sampled four-phonon processes, after a fit of force constants to given forces (6 atoms, 1,683 three-phonon q-points): 3.2 min on 16 vCPUs (AMD EPYC).", "Together these used 8.5 vCPU-hours."]}}